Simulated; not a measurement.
{"formula": "Hf4CuP", "space_group": "P4/mcc", "property": "surface energy and work function", "of": {"face": "(0 0 1)", "termination": "half a plane of CuP, with 4 Hf at 1.31 Å beneath it as cut"}, "method": {"name": "r²SCAN on a slab", "program": "dft", "known_error": "In our r²SCAN tests, work functions were 0.2 eV too low on average and up to 0.7 (37 faces of 16 crystals), and five elements' mean surface energies within 21% of measurement; compounds' are untested."}, "notes": ["The surface stress is rough: in our test on one face of a metal, it went from 0.8 to 1.9 N/m with the mesh and the thickness.", "The cut leaves half of one plane on each side, and a face that ends in a whole plane can have very different values.", "The slab is bare and stoichiometric. A learned potential (PET-OMat) chose its cut and starting positions, from which r²SCAN relaxed it. A reconstruction may have been missed, and no other thickness was tried.", "The values leave out spin–orbit coupling."], "values": {"surface_energy_J_per_m2": 1.93, "work_function_eV": 4.22, "tensile_surface_stress_averaged_over_directions_N_per_m": 1.5, "outer_atoms_move_out_from_slab_middle_A": {"Cu": 0.07, "P": -0.26}}, "structure": {"cell": {"a": 6.44, "c": 5.225}, "sites": [["Hf", "8m", 0.159, 0.345, 0], ["Cu", "2a", 0, 0, 0.25], ["P", "2c", 0.5, 0.5, 0.25]], "relaxed_in": "r²SCAN", "starting_structure": "a calculated one from the Materials Project", "slab": {"atoms": 48, "thickness_A": 10.4, "surface_cell": {"a": 9.11, "b": 9.11, "gamma": 90.0}}}, "ground_state": {"method": "r²SCAN", "program": "dft", "energy_above_hull_meV_per_atom": 60, "magnetic_order": "none"}, "notes_on_the_results": {"notes": ["The cut breaks 28.9 Hf–Hf (3.11 to 3.32 Å), 9.6 Hf–Cu (2.77 Å), 9.6 Hf–P (2.74 Å), 2.4 Cu–Cu (2.61 Å) and 2.4 P–P (2.61 Å) bonds per nm², for the two new faces together.", "Another cut of this face gives 1.97 J/m², as the mean of its two sides."]}, "run_times": {"this_property": ["The learned potential PET-OMat, first guess at the structure, which DFT may not use (12 atoms): 7 s on 4 vCPUs (Intel Xeon).", "The learned potential PET-OMat, screening and relaxations of candidate slabs, 3 runs (at most 112 atoms): from 37 s (1 face) to 1.9 min (13 faces) on 16 vCPUs, summing to 3.3 min.", "r²SCAN relaxation in a fixed cell, 5 runs (cell with vacuum): from 40 s (24 atoms, 36 k-points, 5 steps) to 92 s (36 atoms, 30 k-points, 6 steps) on 16 vCPUs, summing to 5.3 min.", "r²SCAN single point, 10 runs: from 17 s (12 atoms, 1,053 k-points) to 2.3 min (48 atoms, 36 k-points, cell with vacuum) on 16 vCPUs, summing to 9.5 min.", "Together these used 4.8 vCPU-hours.", "These runs were for 5 cuts of its faces together."]}}